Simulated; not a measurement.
{"formula": "Ba8Ga2Ge", "space_group": "C2/m", "property": "relaxed structure and formation energy", "method": {"name": "r²SCAN", "program": "dft", "known_error": "On alloys and other crystals with few anions or none in our tests, it missed measured formation enthalpies by 0.05 eV per atom and volumes by 1.5% on average. Its competing phases and elements may have used any of our builds. Put on one zero, their energies agreed within 0.13 meV per atom in nine of ten, but about one magnetic run in fifty ended in another state."}, "notes": ["A learned potential took the relaxation's first steps, and DFT finished it. No distortion of lower symmetry was looked for, except any that an order of spins or orbitals brings, so the crystal may be unstable against one.", "The hull is built from a list of measured and predicted phases of these elements, in the same method. Most of those were relaxed by a learned potential and then loosely by DFT, which in a few left the potential's cell as it was.", "The states at the Fermi level are averaged over about 0.1 eV.", "A label such as Ba1 counts that element's sites, in the structure's order.", "The formation energy is relative to bcc Ba, α-Ga and diamond Ge.", "Our list of phases has no other structure of this formula, so none was compared."], "caution": "Some of these results are doubtful; see the notes after them.", "structure": {"cell": {"a": 20.903, "b": 5.827, "c": 8.132, "beta": 106.47}, "sites": [["Ba", "4i", 0.0946, 0, 0.4271], ["Ba", "4i", 0.1643, 0, 0.9572], ["Ba", "4i", 0.2912, 0, 0.6836], ["Ba", "4i", 0.4663, 0, 0.1963], ["Ga", "4i", 0.3134, 0, 0.2925], ["Ge", "2a", 0, 0, 0]], "relaxed_in": "r²SCAN", "before_relaxation": {"source": "a calculated one from the Alexandria database", "space_group": "C2/m", "cell": {"a": 20.896, "b": 5.871, "c": 8.183, "beta": 107.3}, "sites": [["Ba", "4i", 0.0937, 0, 0.4297], ["Ba", "4i", 0.1644, 0, 0.9572], ["Ba", "4i", 0.2937, 0, 0.6843], ["Ba", "4i", 0.4673, 0, 0.1995], ["Ga", "4i", 0.314, 0, 0.2935], ["Ge", "2a", 0, 0, 0]]}}, "values": {"formation_energy_eV_per_atom": -0.319, "energy_above_hull_meV_per_atom": 38, "cohesive_energy_eV_per_atom": 2.67, "band_gap_eV": 0.0, "states_at_fermi_level_per_eV_per_atom": 0.48, "unenhanced_sommerfeld_coefficient_mJ_per_K2_per_mol_of_atoms": 1.13, "density_g_per_cm3": 4.58, "volume_Å3_per_atom": 43.17, "magnetic_order": "ferromagnetic", "kind_of_order_is_decided_in_this_method": false, "net_moment_μB_per_formula_unit": 1.92, "dimensions_of_bonding": 3, "is_polar": false, "nearest_neighbours_Å": {"Ba–Ga": 3.34, "Ba–Ge": 3.48}, "neighbours": {"Ba1": "1 Ge at 3.48 Å, 2 Ga at 3.86 Å and 8 Ba at 4.03 to 4.46 Å", "Ba2": "3 Ga (1 at 3.51 and 2 at 3.66 Å), 1 Ge at 3.55 Å and 9 Ba at 3.92 to 4.52 Å", "Ba3": "3 Ga (1 at 3.34 and 2 at 3.68 Å) and 8 Ba at 3.92 to 4.18 Å", "Ba4": "2 Ge at 3.49 Å, 1 Ga at 3.50 Å and 5 Ba (1 at 3.84, 2 at 3.94 and 2 at 4.04 Å)", "Ga": "9 Ba at 3.34 to 3.86 Å", "Ge": "8 Ba (2 at 3.48, 4 at 3.49 and 2 at 3.55 Å) [cube]"}, "lowest_mixture_of_other_formulas": [{"formula": "Ba8Ga7", "space_group": "P2_13", "share_of_atoms": 0.39, "formation_energy_eV_per_atom": -0.468, "structure_is_from": "the Materials Project"}, {"formula": "Ba", "share_of_atoms": 0.338}, {"formula": "Ba2Ge", "space_group": "Pnma", "share_of_atoms": 0.273, "formation_energy_eV_per_atom": -0.64, "structure_is_from": "the Materials Project"}], "energy_above_that_mixture_meV_per_atom": 38}, "notes_on_the_results": {"notes": ["The magnetic order is undecided, since a rougher run with opposed spins, which are slight within the atomic spheres, ended near or below parallel spins and wasn't followed up. DFT often gives a metal weak moments that the real one lacks, so this one's may not be real."]}, "run_times": {"relaxation_and_ground_state": ["The learned potential PET-MAD, first guess at the structure, which DFT may not use (11 atoms): 13 s on 4 vCPUs (AMD EPYC).", "r²SCAN single point (11 atoms, 24 k-points, spin-polarised): 29 s on 4 vCPUs (AMD EPYC).", "r²SCAN single point, 9 runs (light settings): from 8 s (11 atoms, 120 k-points) to 56 s (11 atoms, 120 k-points, spin-polarised) on 16 vCPUs, summing to 4.0 min.", "r²SCAN relaxation, 6 runs: from 16 s (11 atoms, 200 k-points, 2 steps) to 2.6 min (22 atoms, 120 k-points, spin-polarised, 5 steps) on 16 vCPUs (AMD EPYC), summing to 5.3 min.", "r²SCAN single point with band energies (11 atoms, 240 k-points, bands at 156 k-points, spin-polarised): 53 s on 16 vCPUs (AMD EPYC).", "Together these used 2.8 vCPU-hours."]}}